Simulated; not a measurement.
{"formula": "CaFePN", "space_group": "P4/nmm", "property": "relaxed structure and formation energy", "method": {"name": "r²SCAN", "program": "dft", "known_error": "On magnetic metals in our tests, it missed measured formation enthalpies by 0.08 eV per atom and volumes by 2% on average. Its competing phases and elements may have used any of our builds. Put on one zero, their energies agreed within 0.13 meV per atom in nine of ten, but about one magnetic run in fifty ended in another state."}, "notes": ["A learned potential took the relaxation's first steps, and DFT finished it. No distortion of lower symmetry was looked for, except any that an order of spins or orbitals brings, so the crystal may be unstable against one.", "In our tests the cohesive energies of 22 transition metals missed by 0.4 eV per atom on average, and a compound carries its elements' errors in proportion.", "The states at the Fermi level are averaged over about 0.1 eV.", "Our list of phases has no other structure of this formula, so none was compared.", "In square sheets of Fe in tetrahedra, r²SCAN gives moments that are too large, and often a gap. Real crystals with such sheets are mostly metals, with smaller moments or, as in FeSe and LiFeAs, no magnetic order.", "r²SCAN can give a metal moments that are too large, or that the real one lacks, and can choose the wrong order."], "caution": "Some of these results are doubtful; see the notes after them.", "values": {"formation_energy_eV_per_atom": -1.017, "energy_above_hull_meV_per_atom": 0, "cohesive_energy_eV_per_atom": 4.75, "band_gap_eV": 0.0, "states_at_fermi_level_per_eV_per_atom": 0.3, "unenhanced_sommerfeld_coefficient_mJ_per_K2_per_mol_of_atoms": 0.72, "density_g_per_cm3": 4.35, "volume_Å3_per_atom": 13.44, "magnetic_order": "ferromagnetic", "kind_of_order_is_decided_in_this_method": false, "net_moment_μB_per_formula_unit": 1.44, "dimensions_of_bonding": 3, "is_polar": false, "nearest_neighbours_Å": {"P–N": 1.64, "Fe–P": 2.24, "Ca–N": 2.38}, "neighbours": {"Ca": "5 N (1 at 2.38 and 4 at 2.54 Å) and 4 P at 3.01 Å", "Fe": "4 P at 2.24 Å and 4 Fe at 2.54 Å [FeP₄ tetrahedron]", "P": "1 N at 1.64 Å, 4 Fe at 2.24 Å and 4 Ca at 3.01 Å", "N": "1 P at 1.64 Å and 5 Ca (1 at 2.38 and 4 at 2.54 Å)"}, "shortest_distances_of_other_pairs_Å": {"Ca–Fe": 3.45, "Ca–Ca": 3.51}, "lowest_mixture_of_other_formulas": [{"formula": "Ca2PN3", "space_group": "Cmce", "share_of_atoms": 0.375, "formation_energy_eV_per_atom": -1.33, "structure_is_from": "the Materials Project"}, {"formula": "CaFe2P2", "space_group": "I4/mmm", "share_of_atoms": 0.312, "formation_energy_eV_per_atom": -0.757, "structure_is_from": "the Materials Project"}, {"formula": "CaFe2PN", "space_group": "Cmcm", "share_of_atoms": 0.312, "formation_energy_eV_per_atom": -0.808, "structure_is_from": "Alexandria"}], "energy_above_that_mixture_meV_per_atom": -29}, "structure": {"origin_choice": 2, "cell": {"a": 3.599, "c": 8.303}, "sites": [["Ca", "2c", 0.25, 0.25, 0.3544], ["Fe", "2a", 0.75, 0.25, 0], ["P", "2c", 0.25, 0.25, 0.8393], ["N", "2c", 0.25, 0.25, 0.6414]], "relaxed_in": "r²SCAN", "before_relaxation": {"source": "a guess, made by putting other elements into another crystal's structure, and relaxing or resizing it with learned potentials", "space_group": "P4/nmm", "origin_choice": 2, "cell": {"a": 3.62, "c": 8.036}, "sites": [["Ca", "2c", 0.25, 0.25, 0.3506], ["Fe", "2a", 0.75, 0.25, 0], ["P", "2c", 0.25, 0.25, 0.8489], ["N", "2c", 0.25, 0.25, 0.6462]]}}, "notes_on_the_results": {"notes": ["The hull is built from a list of measured and predicted phases of these elements, in the same method. Most of those were relaxed by a learned potential and then loosely by DFT, which in a few left the potential's cell as it was. Where a further search of such a phase's structure and magnetic order ended lower and lowers the hull, that result counts.", "Through its 5 N, Ca shares edges with 8 Ca, and corners with 4 Ca (Ca–N–Ca 178°). That count leaves out Fe and P.", "The formation energy is relative to fcc Ca, ferromagnetic bcc Fe, black P (measured enthalpies usually start from red P or else from white P, which lies higher) and N₂ molecules.", "The relaxed crystal is itself among the listed phases, one built by analogy with a form of CaNiPN.", "The magnetic order is undecided, since the lowest states are too close to rank with confidence."]}, "run_times": {"relaxation_and_ground_state": ["The learned potential PET-OMat, first guess at the structure, which DFT may not use (8 atoms): 12 s on 4 vCPUs (AMD EPYC).", "r²SCAN single point, 15 runs: from 6 s (8 atoms, 294 k-points, light settings) to 24 s (8 atoms, 784 k-points, spin-polarised) on 4 vCPUs (AMD EPYC), summing to 3.3 min.", "r²SCAN single point, 10 runs (spin-polarised): from 8 s (16 atoms, 147 k-points, light settings) to 23 s (16 atoms, 392 k-points) on 16 vCPUs (AMD EPYC), summing to 2.5 min.", "r²SCAN relaxation, 8 runs (spin-polarised): from 11 s (8 atoms, 384 k-points, 5 steps) to 58 s (16 atoms, 392 k-points, 6 steps) on 16 vCPUs (AMD EPYC), summing to 4.5 min.", "r²SCAN relaxation (8 atoms, 384 k-points, 7 steps): 14 s on 4 vCPUs (AMD EPYC).", "r²SCAN single point with band energies (8 atoms, 784 k-points, bands at 205 k-points, spin-polarised): 14 s on 16 vCPUs (AMD EPYC).", "Together these used 2.2 vCPU-hours."]}}